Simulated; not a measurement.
{"formula": "TaN", "space_group": "Fm-3m", "property": "relaxed structure and ground state", "method": {"name": "LDA", "program": "dft", "in_general": "The crystal is relaxed with density functional theory in a plane-wave PAW code, using LDA, the local density approximation, with spin. DFT starts from a learned potential's guess (PET-MAD or PET-OMat) where that lies near the starting structure, and from the starting structure too where the guess goes far. A few collinear magnetic orders are tried wherever a moment survives, and the relaxation keeps the starting symmetry unless such an order lowers it. All this is at 0 K, for perfectly ordered crystals, without zero-point energy, spin–orbit coupling, a Hubbard U or long-range dispersion forces.", "caveats": ["Its PAW files were made for PBE, and in tests two programs' LDA formation energies typically differed by 0.01 eV per atom, and by 0.02 in oxides."]}, "structure": {"cell": {"a": 4.348}, "sites": [["Ta", "4a", 0, 0, 0], ["N", "4b", 0.5, 0.5, 0.5]], "relaxed_in": "LDA", "starting_structure": "a calculated one from the Materials Project", "before_relaxation": {"space_group": "Fm-3m", "cell": {"a": 4.423}, "sites": [["Ta", "4a", 0, 0, 0], ["N", "4b", 0.5, 0.5, 0.5]]}}, "values": {"volume_Å3_per_atom": 10.28, "density_g_per_cm3": 15.75, "formation_energy_eV_per_atom": -1.26, "band_gap_eV": 0.0, "magnetic_order": "none"}, "notes_on_the_results": {"notes": ["Relaxed TaN: space group Fm-3m, 2 atoms in the primitive cell, 10.28 Å³ per atom, 15.75 g/cm³", "Neighbours: Ta has 6 N at 2.17 Å and 12 Ta at 3.07 Å [TaN₆ octahedron]. N has 6 Ta at 2.17 Å.", "Formation energy: −1.260 eV per atom, from bcc Ta (space group Im-3m) and N₂ molecules.", "Magnetism: no moments. No lower state came from starting with parallel spins.", "Band gap (LDA): none, so it is a metal. The density of states at the Fermi level, averaged over about 0.1 eV, is 0.36 per eV per atom."]}, "run_times": {"this_calculation": ["LDA single point, 4 runs (2 atoms): from 1 s (432 k-points, spin-polarised) to 3 s (14×14×14 k-mesh, spin-polarised, light settings) on 4 vCPUs (Intel Xeon), summing to 7 s.", "LDA relaxation, 2 runs (2 atoms): 5 s (16×16×16 k-mesh, 5 steps) and 8 s (22×22×22 k-mesh, 4 steps) on 4 vCPUs (Intel Xeon).", "LDA single point with band energies (2 atoms, 13×13×13 k-mesh, bands at 298 k-points): 2 s on 4 vCPUs (Intel Xeon).", "Together these used 88 vCPU-seconds."]}}